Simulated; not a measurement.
{"material": "amorphous SiO₂/largely crystalline HfO₂ with an oxide layer of 75% Dy and 25% Sc", "family": "dipole layers between amorphous silica and largely crystalline hafnia", "design": {"dopant": "Sc", "codopant": "Dy", "share": 75}, "added_cations_1e14_per_cm2": {"Dy": 5.44, "Sc": 1.81}, "method": "Learned potentials made this structure. NEP89 quenched the two films, and PET-MAD relaxed them, and then, with every mass set to 25 u, melted the middle of the stack at 5000 K, held it at 3200 K for 4.5 ps, cooled it to 1400 K in 9 ps and then to 100 K, and relaxed it. r²SCAN in our DFT code at 500 eV (PAW, Γ point, dipole correction) then relaxed it for up to 12 steps, towards 0.12 eV/Å. Atoms tagged 0 stayed where the potentials put them, and those tagged 2 moved as one body. The undoped stacks' and crystalline oxides' values were calculated beforehand in our DFT code, with the same PAW files. A threshold shift is the vacuum step of a blank, which is the same stack with a layer of HfO₂, less this stack's. The learned potential is poor for open 4f shells, so it melted Y in place of Dy, and only the DFT relaxation tells the two apart. There Dy is trivalent, with its 4f electrons held in the core, so their levels are left out of the gap.", "check_against_measurements": "This method missed its check: for six elements, differences between mean shifts were 0.32 V off, where 0.25 was allowed and predicting no change gives 0.44. That supports a large change's direction, and not its size. The other quantities are unchecked. Measured with Dy alone, in other stacks: about −0.25 V from a 1 nm cap, of which an unknown share reached the interface (Van Elshocht et al., Journal of Vacuum Science and Technology B 27, 209, 2009). Measured with Sc alone, in other stacks: −0.05 V for a whole film of its oxide, with fixed charge taken out (Adachi et al., ECS Transactions 11(4), 157, 2007).", "limits": "There is no silicon channel, gate metal or fixed charge, and the layer was put at the interface by hand. The potentials have no explicit long-range electrostatics. PET-MAD's energies favour large dipoles more than r²SCAN's do, so it probably exaggerates differences between layers. The slab's free faces can set its gap. The melt's height is fixed by an assumed volume for each oxide, which the added thickness mostly repeats.", "note": "This is one small glass. Its step scatters from glass to glass by 0.6 to 1.2 V, depending on the layer, so only the mean of many is a prediction. A state's shares are as our DFT code divides it among the atoms, and another division would give other shares.", "caution": "Some of these results are doubtful; see the notes after them.", "zero_of_the_shifts": "The blank only adds HfO₂ to HfO₂, which should shift nothing, yet its vacuum step lies 0.26 ± 0.05 V from that of the stack with no layer, for an unknown cause. So the zero of these shifts is unsure by about that much, and those from the blank were mostly more negative than the measured ones.", "threshold_shift_of_all_cells_V": {"mean": -0.432, "standard_error": 0.078, "cells": 127, "mean_from_the_stack_with_no_layer": -0.169}, "r2SCAN": {"vacuum_step_hafnia_less_silica_eV": -0.581, "slab_gap_eV": 4.408, "highest_filled_state_shares": {"Si": 0.0, "O": 0.93, "Hf": 0.04, "Dy": 0.01, "Sc": 0.01}, "lowest_empty_state_shares": {"Si": 0.0, "O": 0.39, "Hf": 0.6, "Dy": 0.0, "Sc": 0.0}, "threshold_shift_V": -1.723, "largest_force_left_eV_per_angstrom": 0.075, "dopants": {"Dy": {"effective_coordination_number": 4.88, "oxygen_bond_angstrom": 2.226, "share_of_its_oxygens_on_Si": 0.57, "share_of_its_oxygens_on_Hf": 0.38}, "Sc": {"effective_coordination_number": 5.64, "oxygen_bond_angstrom": 2.108, "share_of_its_oxygens_on_Si": 0.25, "share_of_its_oxygens_on_Hf": 0.83}}, "Si_O_Si_bridges": 41, "oxygens_on_one_Si": 14, "O_O_bonds": 0}, "structure_from_the_learned_potentials": {"cell_angstrom": [10.5, 10.5, 29.0], "elements": "Si O Si Si Si O O Si O O Si O O O O O Si O Si O O O O Si O Si Si O O O O Si O O O Si Si Si O O O Si Si Si Si O Si O O O O O O Si O O Si O O O O O O O O O Si O O Si O O Hf Hf O O O O Hf O Hf O O O O O O O Hf O O O O Hf Hf O O O Hf Hf O O Hf Hf O O O Hf O O O O O O O Hf Hf O Hf O O O O O O O O Hf O Hf O Hf Hf O O Hf O Hf O Hf O Hf Hf O O O Dy O O Dy O O Dy Sc Sc O Dy O O Dy Dy O O O", "tags": "00010100000110000111010101100011010000111011011010101100001101001110101121222121112211121121222212212221221122112221221111221112121121122122111111111111111111111111", "positions_angstrom": [[4.517, 4.554, 6.101], [3.075, 4.313, 6.795], [4.161, 9.939, 6.118], [8.67, 8.777, 16.573], [8.043, 7.101, 6.184], [4.161, 0.583, 10.186], [4.951, 3.144, 5.445], [3.866, 0.668, 8.599], [1.1, 3.578, 8.461], [8.564, 9.489, 8.55], [5.426, 1.963, 6.462], [8.11, 0.188, 10.906], [8.963, 3.73, 12.699], [9.339, 2.092, 8.19], [1.422, 2.11, 6.354], [8.844, 5.83, 5.588], [1.598, 0.598, 6.935], [7.623, 9.945, 16.3], [3.069, 0.862, 11.402], [4.579, 6.88, 12.046], [9.036, 8.365, 6.246], [8.422, 6.978, 13.308], [6.899, 2.22, 7.027], [7.573, 6.596, 14.664], [2.257, 0.732, 8.413], [5.4, 5.844, 11.03], [8.693, 9.373, 10.162], [7.51, 6.721, 7.682], [4.508, 1.939, 7.816], [8.569, 0.456, 6.293], [10.272, 9.186, 10.468], [8.165, 6.76, 11.712], [5.689, 4.797, 7.208], [0.859, 4.802, 12.462], [2.621, 10.382, 5.899], [6.006, 6.187, 7.98], [9.541, 4.578, 6.303], [8.461, 1.982, 6.808], [4.538, 4.5, 10.968], [5.634, 6.304, 9.527], [7.969, 8.015, 10.728], [9.264, 9.726, 7.082], [4.103, 3.485, 12.195], [3.965, 10.152, 14.188], [1.624, 3.633, 6.908], [5.361, 0.349, 14.589], [0.774, 9.395, 11.72], [5.227, 0.574, 5.647], [6.866, 5.736, 11.709], [0.638, 4.596, 6.044], [1.588, 0.285, 11.236], [5.017, 7.252, 7.26], [10.435, 9.943, 12.998], [5.29, 7.839, 13.248], [9.304, 4.631, 7.937], [4.519, 5.859, 5.11], [5.155, 7.275, 5.633], [0.322, 10.137, 7.127], [6.229, 8.882, 12.566], [5.459, 2.671, 12.567], [6.736, 7.377, 5.249], [4.392, 10.278, 16.91], [4.384, 8.617, 5.212], [4.37, 9.854, 7.758], [3.426, 4.395, 13.302], [9.956, 3.442, 10.444], [9.956, 4.542, 11.737], [8.979, 3.137, 5.786], [4.02, 8.495, 14.052], [10.008, 3.449, 8.822], [2.977, 2.449, 11.602], [5.995, 6.884, 14.335], [3.663, 2.947, 22.37], [1.951, 6.681, 19.706], [8.906, 1.536, 21.884], [3.665, 1.575, 23.844], [1.916, 4.065, 22.067], [5.889, 4.775, 18.944], [0.164, 2.95, 22.365], [7.163, 2.689, 20.334], [5.507, 1.639, 19.716], [2.106, 8.062, 17.953], [5.411, 1.536, 21.884], [3.661, 6.834, 23.815], [0.163, 4.373, 16.228], [0.248, 5.615, 19.773], [4.709, 2.134, 17.856], [1.918, 9.321, 22.056], [3.975, 9.194, 18.594], [0.993, 0.576, 16.853], [7.163, 4.395, 23.888], [8.826, 5.6, 18.194], [3.66, 4.392, 23.89], [0.166, 8.205, 22.336], [5.411, 5.543, 23.453], [8.912, 4.062, 22.073], [7.166, 1.03, 18.458], [3.669, 9.631, 23.874], [8.916, 0.28, 23.461], [2.894, 1.309, 16.821], [5.411, 4.063, 22.078], [0.165, 4.395, 23.882], [7.166, 8.201, 22.34], [3.219, 6.458, 16.649], [0.162, 6.835, 23.808], [5.409, 6.79, 21.862], [3.637, 2.544, 20.222], [9.081, 6.966, 19.61], [5.42, 9.319, 22.058], [1.916, 6.794, 21.857], [3.87, 0.135, 12.6], [4.769, 7.422, 17.94], [7.16, 1.577, 23.845], [0.168, 9.632, 23.874], [0.165, 1.576, 23.835], [8.798, 1.732, 19.553], [3.667, 8.202, 22.337], [7.16, 6.835, 23.816], [5.348, 6.488, 19.731], [3.642, 7.993, 20.254], [9.023, 2.987, 18.069], [10.182, 9.149, 16.093], [8.907, 6.791, 21.858], [7.17, 9.632, 23.879], [2.409, 0.007, 18.877], [3.576, 5.44, 19.952], [7.852, 1.359, 13.378], [1.915, 5.543, 23.446], [5.188, 10.244, 19.664], [7.161, 2.948, 22.371], [0.092, 2.844, 20.212], [0.553, 9.498, 18.099], [8.913, 5.542, 23.448], [10.383, 0.412, 19.391], [7.159, 7.476, 20.112], [5.418, 0.28, 23.462], [1.919, 1.538, 21.882], [0.111, 4.282, 18.123], [8.916, 9.32, 22.056], [1.919, 0.281, 23.46], [4.401, 4.968, 16.764], [1.691, 1.638, 19.822], [6.223, 0.808, 16.59], [2.067, 5.459, 17.937], [2.606, 0.011, 14.945], [0.323, 1.902, 14.052], [1.402, 3.786, 14.614], [7.595, 5.073, 15.158], [8.108, 7.438, 15.906], [9.62, 1.501, 12.276], [0.311, 8.146, 20.075], [9.409, 5.925, 11.112], [7.264, 4.297, 17.298], [0.575, 0.137, 14.875], [3.767, 4.036, 18.432], [2.931, 2.667, 15.544], [2.411, 6.374, 12.871], [1.938, 2.8, 18.196], [9.097, 8.514, 18.158], [6.294, 0.474, 12.283], [7.134, 3.305, 13.911], [2.246, 6.226, 14.968], [1.715, 8.172, 11.992], [6.812, 2.566, 15.936]]}, "structure_after_r2SCAN": {"cell_angstrom": [10.5, 10.5, 29.0], "elements": "Si O Si Si Si O O Si O O Si O O O O O Si O Si O O O O Si O Si Si O O O O Si O O O Si Si Si O O O Si Si Si Si O Si O O O O O O Si O O Si O O O O O O O O O Si O O Si O O Hf Hf O O O O Hf O Hf O O O O O O O Hf O O O O Hf Hf O O O Hf Hf O O Hf Hf O O O Hf O O O O O O O Hf Hf O Hf O O O O O O O O Hf O Hf O Hf Hf O O Hf O Hf O Hf O Hf Hf O O O Dy O O Dy O O Dy Sc Sc O Dy O O Dy Dy O O O", "tags": "00010100000110000111010101100011010000111011011010101100001101001110101121222121112211121121222212212221221122112221221111221112121121122122111111111111111111111111", "positions_angstrom": [[4.517, 4.554, 6.101], [3.075, 4.313, 6.795], [4.161, 9.939, 6.118], [8.666, 8.706, 16.56], [8.043, 7.101, 6.184], [4.189, 0.583, 10.174], [4.951, 3.144, 5.445], [3.866, 0.668, 8.599], [1.1, 3.578, 8.461], [8.564, 9.489, 8.55], [5.426, 1.963, 6.462], [8.146, 0.131, 10.932], [9.031, 3.653, 12.718], [9.339, 2.092, 8.19], [1.422, 2.11, 6.354], [8.844, 5.83, 5.588], [1.598, 0.598, 6.935], [7.629, 9.885, 16.304], [3.14, 0.807, 11.432], [4.614, 6.784, 12.024], [9.036, 8.365, 6.246], [8.487, 6.872, 13.315], [6.899, 2.22, 7.027], [7.62, 6.485, 14.659], [2.257, 0.732, 8.413], [5.452, 5.758, 11.022], [8.744, 9.343, 10.161], [7.51, 6.721, 7.682], [4.508, 1.939, 7.816], [8.569, 0.456, 6.293], [10.336, 9.207, 10.411], [8.233, 6.702, 11.711], [5.689, 4.797, 7.208], [0.931, 4.718, 12.448], [2.621, 10.382, 5.899], [6.006, 6.187, 7.98], [9.541, 4.578, 6.303], [8.461, 1.982, 6.808], [4.656, 4.374, 10.98], [5.618, 6.264, 9.521], [8.071, 7.961, 10.724], [9.264, 9.726, 7.082], [4.189, 3.422, 12.254], [4.002, 10.028, 14.18], [1.624, 3.633, 6.908], [5.404, 0.212, 14.59], [0.84, 9.341, 11.68], [5.227, 0.574, 5.647], [6.932, 5.692, 11.661], [0.638, 4.596, 6.044], [1.66, 0.239, 11.249], [5.017, 7.252, 7.26], [10.491, 9.855, 12.964], [5.344, 7.72, 13.223], [9.304, 4.631, 7.937], [4.519, 5.859, 5.11], [5.155, 7.275, 5.633], [0.322, 10.137, 7.127], [6.3, 8.761, 12.559], [5.524, 2.582, 12.646], [6.736, 7.377, 5.249], [4.38, 10.208, 16.91], [4.384, 8.617, 5.212], [4.37, 9.854, 7.758], [3.516, 4.383, 13.319], [9.976, 3.394, 10.44], [10.012, 4.471, 11.749], [8.979, 3.137, 5.786], [4.075, 8.369, 14.035], [10.008, 3.449, 8.822], [3.049, 2.383, 11.698], [6.048, 6.734, 14.282], [3.626, 2.891, 22.364], [1.911, 6.62, 19.717], [8.87, 1.48, 21.878], [3.628, 1.519, 23.838], [1.879, 4.009, 22.061], [5.83, 4.732, 18.899], [0.128, 2.895, 22.359], [7.128, 2.652, 20.317], [5.471, 1.581, 19.724], [2.064, 8.002, 17.949], [5.375, 1.481, 21.878], [3.624, 6.779, 23.809], [0.198, 4.242, 16.232], [0.21, 5.561, 19.794], [4.698, 2.078, 17.85], [1.881, 9.266, 22.05], [3.932, 9.133, 18.589], [1.01, 0.492, 16.823], [7.127, 4.34, 23.882], [8.819, 5.545, 18.172], [3.623, 4.337, 23.884], [0.13, 8.149, 22.33], [5.375, 5.487, 23.447], [8.875, 4.006, 22.067], [7.146, 0.959, 18.474], [3.633, 9.575, 23.868], [8.88, 0.225, 23.455], [2.9, 1.248, 16.812], [5.375, 4.007, 22.072], [0.129, 4.34, 23.876], [7.13, 8.146, 22.334], [3.145, 6.402, 16.651], [0.126, 6.779, 23.802], [5.372, 6.734, 21.856], [3.603, 2.488, 20.213], [9.052, 6.905, 19.602], [5.384, 9.264, 22.052], [1.879, 6.739, 21.851], [3.947, 0.019, 12.586], [4.711, 7.348, 17.928], [7.124, 1.521, 23.839], [0.131, 9.577, 23.868], [0.129, 1.52, 23.829], [8.767, 1.68, 19.565], [3.631, 8.147, 22.331], [7.124, 6.78, 23.81], [5.31, 6.435, 19.721], [3.612, 7.936, 20.245], [8.996, 2.93, 18.077], [10.172, 9.078, 16.079], [8.871, 6.736, 21.852], [7.133, 9.576, 23.873], [2.369, -0.062, 18.884], [3.543, 5.382, 19.964], [7.945, 1.26, 13.422], [1.878, 5.487, 23.44], [5.149, 10.188, 19.643], [7.124, 2.893, 22.365], [0.071, 2.791, 20.196], [0.528, 9.438, 18.101], [8.876, 5.487, 23.442], [10.35, 0.371, 19.36], [7.124, 7.404, 20.093], [5.382, 0.225, 23.456], [1.883, 1.483, 21.876], [0.088, 4.224, 18.126], [8.879, 9.264, 22.05], [1.882, 0.225, 23.454], [4.283, 4.89, 16.719], [1.665, 1.585, 19.813], [6.219, 0.725, 16.619], [2.019, 5.4, 17.962], [2.63, -0.136, 14.913], [0.399, 1.816, 14.018], [1.448, 3.709, 14.601], [7.659, 4.977, 15.194], [8.087, 7.379, 15.89], [9.684, 1.427, 12.27], [0.275, 8.095, 20.065], [9.476, 5.858, 11.121], [7.267, 4.201, 17.329], [0.6, 0.052, 14.862], [3.737, 3.99, 18.433], [2.968, 2.526, 15.466], [2.436, 6.323, 12.887], [1.932, 2.719, 18.169], [9.075, 8.441, 18.144], [6.366, 0.374, 12.352], [7.21, 3.199, 13.958], [2.178, 6.169, 14.962], [1.772, 8.097, 11.899], [6.824, 2.468, 15.953]]}, "notes_on_the_results": {"known_limit": "Where our DFT code holds a lanthanide's 4f shell in the core, it uses pslibrary's PAW files with an added f projector. That projector was set by agreement with VASP, so a repeat in VASP isn't wholly independent. "}, "run_times": ["melt and quench of 2 cells with the learned potential PET-MAD, 64 runs (164 atoms): 2,870 to 5,125 s each on 4 vCPUs (AMD EPYC).", "r²SCAN relaxation in our DFT code, 128 runs (164 atoms): 122 to 1,159 s each on 16 vCPUs (AMD EPYC, Intel Xeon).", "HSE06 single point in our DFT code, 4 runs (164 atoms): 461 to 818 s each on 16 vCPUs (AMD EPYC, Intel Xeon)."]}